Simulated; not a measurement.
{"formula": "ZrPdSn", "space_group": "F-43m", "property": "Seebeck coefficient against doping and temperature", "of": {"carriers": "electrons"}, "method": {"name": "Boltzmann equation at a constant relaxation time, on HSE06's bands with spin–orbit coupling, as our own script fitted them to its levels and r²SCAN's", "program": "The DFT code and BoltzTraP2 26.3.1", "known_error": "In our tests on 16 doped crystals with gaps under 1 eV in r²SCAN, it missed 66 measured coefficients by 20 μV/K in the median, and nine in ten by under 70."}, "notes": ["BoltzTraP2 interpolated the bands from 138 k-points that symmetry leaves distinct, and misses further points near the edges by about 1 meV.", "In an intermetallic compound of a transition metal, HSE06 can make the gap far too wide.", "The undoped values hang on the gap, and the coefficient above all on the assumption that electrons and holes have the same relaxation time. At 300 K they hold only for a perfect crystal, since a real one's defects can outnumber so few carriers. At 300 K the coefficient can be tens of μV/K off, since the sums count no state over 18 kT from the Fermi level.", "Each mass is that of one parabolic band with as many electrons and the same conductivity or Seebeck coefficient. Those are of the electrons alone, and count the undoped crystal's own among them.", "While one sign of carrier conducts, the coefficient depends on how the relaxation time changes with energy, and not on its length. The second set of values has scattering in proportion to the density of states, which in doped crystals missed measurements by more, nearly always falling short, and sometimes had the wrong sign.", "The highest power factor is sought among the dopings of 10¹⁷ to 10²¹ per cm³ that give the coefficient the carriers' own sign, and leave the Fermi level within 0.5 eV of the gap.", "Doping only moves the Fermi level in the static crystal's bands, which is crude at 10²¹ per cm³. Phonon drag and polarons are left out, and whether the crystal can be so doped or so heated isn't calculated.", "The remaining notes are on the crystal's structure and ground state.", "In an intermetallic compound, boride, carbide or silicide of a transition metal, the gap in r²SCAN can be too wide as well as too narrow."], "caution": "The crystal's structure or ground state is in some doubt; see the notes after the results.", "values": {"net_doping_per_cm3": [1e+18, 1e+19, 1e+20, 1e+21], "seebeck_coefficient_microvolt_per_K": {"300 K": [-528, -332, -148, -39], "600 K": [-552, -418, -227, -76], "900 K": [-174, -378, -276, -109]}, "seebeck_coefficient_with_scattering_by_density_of_states_microvolt_per_K": {"300 K": [-483, -287, -111, -21], "600 K": [-524, -371, -182, -44], "900 K": [-239, -358, -227, -68]}, "conductivity_over_relaxation_time_1e18_per_ohm_m_s": {"300 K": [0.057, 0.57, 5.7, 50], "600 K": [0.062, 0.55, 5.5, 49], "900 K": [0.36, 0.66, 5.3, 48]}, "undoped_seebeck_coefficient_microvolt_per_K": {"300 K": -337, "600 K": -179, "900 K": -123}, "undoped_seebeck_coefficient_with_scattering_by_density_of_states_microvolt_per_K": {"300 K": -460, "600 K": -276, "900 K": -202}, "undoped_conductivity_over_relaxation_time_1e18_per_ohm_m_s": {"300 K": 1.9e-05, "600 K": 0.025, "900 K": 0.35}, "undoped_carriers_of_each_sign_per_cm3": {"300 K": 220000000000000.0, "600 K": 2.9e+17, "900 K": 4.2e+18}, "fermi_level_above_the_conduction_band_bottom_eV": {"300 K": [-0.1, -0.03, 0.05, 0.26], "600 K": [-0.24, -0.12, 0.01, 0.25], "900 K": [-0.29, -0.22, -0.04, 0.23]}, "conductivity_mass_in_electron_masses": {"300 K": [0.49, 0.49, 0.5, 0.56], "600 K": [0.51, 0.51, 0.52, 0.57], "900 K": [0.53, 0.53, 0.54, 0.59]}, "seebeck_mass_in_electron_masses": {"300 K": [1.3, 1.3, 1.3, 1.3], "600 K": [1.3, 1.3, 1.3, 1.3], "900 K": [1.3, 1.3, 1.3, 1.3]}, "highest_power_factor_over_relaxation_time_1e10_W_per_m_K2_s": {"300 K": 13, "600 K": 34, "900 K": 59}, "doping_at_that_power_factor_per_cm3": {"300 K": 1e+20, "600 K": 3e+20, "900 K": 6e+20}, "seebeck_coefficient_at_that_power_factor_microvolt_per_K": {"300 K": -138, "600 K": -137, "900 K": -140}, "gap_of_these_bands_eV": 0.63}, "structure": {"cell": {"a": 6.357}, "sites": [["Zr", "4a", 0, 0, 0], ["Pd", "4c", 0.25, 0.25, 0.25], ["Sn", "4b", 0.5, 0.5, 0.5]], "relaxed_in": "r²SCAN", "starting_structure": "a calculated one from the Materials Project"}, "ground_state": {"method": "r²SCAN", "program": "dft", "energy_above_hull_meV_per_atom": 0, "magnetic_order": "none"}, "notes_on_the_results": {"notes": ["The bands are r²SCAN's, corrected by a fit to HSE06's own levels at 58 k-points. Near the edges the fit misses a point that is left out of it by about 1 meV, on average.", "The bands have a gap of 0.63 eV, against a gap of 0.53 eV in r²SCAN with spin–orbit coupling.", "Within 0.3 eV of their bottom, the conduction bands have minima at X (3 valleys). Valleys with a barrier of under 15 meV between them count as one.", "The undoped crystal's own electrons and holes change the coefficient by 10 μV/K or more up to 10¹⁸ per cm³ at 600 K and up to 10¹⁹ at 900 K, and the second set's often at heavier doping and lower temperature too. Those values hang on the gap, and on giving electrons and holes the same relaxation time.", "The remaining notes are on the crystal's structure and ground state.", "Learned potentials relaxed some other structures of this formula and put them higher, and DFT didn't calculate them, so one may still be lower."]}, "run_times": {"this_property": ["r²SCAN+SOC single point with band energies, 4 runs (3 atoms, 7×7×7 k-mesh): from 13 s (bands at 10 k-points) to 28 s (bands at 87 k-points) on 4 vCPUs (Intel Xeon), summing to 81 s.", "Gaussian-process model of a hybrid's correction to the bands, 3 runs: 1 to 2 s each on 4 vCPUs (AMD EPYC), summing to 5 s.", "HSE06+SOC single point with band energies, 2 runs (3 atoms, 5×5×5 k-mesh, light settings): 71 s (bands at 28 k-points) and 76 s (bands at 20 k-points) on 16 vCPUs (Intel Xeon).", "BoltzTraP2, band interpolation and Boltzmann transport (3 atoms, 10 bands, 138 irreducible k-points): 12 s on 4 vCPUs (AMD EPYC).", "BoltzTraP2, band interpolation and search for valleys (3 atoms, 10 bands, 138 irreducible k-points): 7 s on 4 vCPUs (AMD EPYC).", "Together these used 46 vCPU-minutes."]}}